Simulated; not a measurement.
{"formula": "KTeOF3", "space_group": "P2_1", "property": "effective masses", "method": {"name": "r²SCAN without spin–orbit coupling or phonons, as the bare bands' conductivity masses, averaged over each edge's carriers at 300 K", "program": "The DFT code and BoltzTraP2 26.3.1", "known_error": "We have no test on bands as narrow as its holes', whose masses depend strongly on the functional, and whose real carriers often hop as small polarons, while in our tests the electrons' masses of 12 semiconductors were 8% off HSE06's."}, "notes": ["A carrier's mass is the harmonic mean over directions.", "The distance to the next band is the least at one k-point, among the states within 0.1 eV of the edge.", "A density-of-states mass gives the effective density of states at 300 K, and can lie under the conductivity mass where a band isn't parabolic.", "Spin–orbit coupling on its heavy atoms can change the masses markedly.", "Values are capped at 50 mₑ. A heavier mass is only rough, and the interpolation's noise can make it far too light.", "Coordinates of k are in the reciprocal axes of the conventional cell.", "The remaining notes are on the crystal's structure and ground state.", "The gap of a halide in r²SCAN is typically 25 to 35% too narrow, by our tests."], "caution": "Some of these results are doubtful; see the notes after them.", "structure": {"cell": {"a": 6.239, "b": 4.731, "c": 7.937, "beta": 100.34}, "sites": [["K", "2a", 0.1469, 0, 0.3308], ["Te", "2a", 0.3478, -0.0466, 0.7997], ["O", "2a", 0.0852, 0.0188, 0.671], ["F", "2a", 0.249, 0.0327, 1.0221], ["F", "2a", 0.286, 0.5725, 0.8617], ["F", "2a", 0.5544, 0.243, 0.3959]], "relaxed_in": "r²SCAN", "starting_structure": "a calculated one from the Materials Project"}, "values": {"electron_mass_mₑ": 2.9, "electron_masses_by_direction_mₑ": {"along b": 1.2, "along c": 5.9, "normal to the bc plane": "over 50"}, "electron_density_of_states_mass_mₑ": 8.4, "effective_density_of_conduction_states_at_300_K_per_cm3": 6.1e+20, "conduction_bottom_at": "near k = (0, 0.44, 0.5)", "distance_to_the_next_conduction_band_eV": 0.0, "hole_mass_mₑ": 31, "hole_masses_by_direction_mₑ": {"at 10° from [101]": 20, "along b": 34, "at 21° from a": "over 50"}, "hole_density_of_states_mass_mₑ": 19, "effective_density_of_valence_states_at_300_K_per_cm3": 2.1e+21, "valence_top_at": "zone-boundary point k = (0.5, 0, 0)", "distance_to_the_next_valence_band_eV": 0.0}, "ground_state": {"method": "r²SCAN", "program": "dft", "energy_above_hull_meV_per_atom": 84, "magnetic_order": "none"}, "notes_on_the_results": {"notes": ["Electrons, whose edge lies at a point near k = (0, 0.44, 0.5): 1.18 mₑ along b, 5.94 along c and 110 normal to the bc plane, with a harmonic mean of 2.93. Their density-of-states mass, with all bands and valleys, is 8.38 mₑ. At the edge's own wavevector, the next band lies 0.05 eV higher. Among the states within 0.1 eV of the edge, that vertical distance falls to zero.", "Holes, whose edge lies at the zone-boundary point k = (0.5, 0, 0): 19.8 mₑ at 10° from [101], 33.7 along b and 55 at 21° from a, with a harmonic mean of 30.5. Their density-of-states mass, with all bands and valleys, is 19.1 mₑ. At the edge's own wavevector, the next band lies 0.13 eV lower. Among the states within 0.1 eV of the edge, that vertical distance falls to zero.", "A check of the slopes at some points suggests that the interpolation makes the holes about 9% too heavy.", "The remaining notes are on the crystal's structure and ground state.", "The crystal's relaxation moved far from the starting structure.", "The crystal lies 84 meV per atom above another structure of this formula, a measured one (COD 1536507) in space group P4_2/n."]}, "run_times": {"this_property": ["r²SCAN single point with band energies, 5 runs (12 atoms, 48 k-points): from 9 s (bands at 74 k-points) to 22 s (bands at 320 k-points) on 16 vCPUs (AMD EPYC), summing to 81 s.", "r²SCAN single point with band energies (12 atoms, 48 k-points, bands at 1 k-point): 10 s on 4 vCPUs (AMD EPYC).", "BoltzTraP2, band interpolation and Boltzmann transport (12 atoms, 6 bands, 578 irreducible k-points): 6 s on 4 vCPUs (AMD EPYC).", "Together these used 23 vCPU-minutes."]}}